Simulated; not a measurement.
{"formula": "LaNi2GaAs", "space_group": "P4/nmm", "property": "Bader charges", "method": {"name": "r²SCAN, with Bader's analysis of the density", "program": "our DFT code", "known_error": "In our tests on over 100 crystals, our DFT code's and VASP's mean charges of an element differed by 0.01 e in the median, and by about 0.3 e at most, in perchlorates, where our DFT code's match a calculation with all the electrons."}, "notes": ["Sites are numbered by element in the order of the structure's list, and are given only where an element's atoms differ by 0.05 e or more.", "A Bader charge is not an oxidation state: in a salt it's usually smaller, and in an alloy it also counts how the atoms share the space.", "Our own script averages the atoms' charges, and gives any maximum of the density on a bond between two like atoms of a non-metal or metalloid to those atoms.", "Electrons between the atoms, as in an electride, count as an atom's unless the density has a maximum there."], "values": {"mean_charges_e": {"La": 1.53, "Ni": -0.34, "Ga": -0.07, "As": -0.79}, "charges_of_unlike_sites_e": {"Ni1": -0.08, "Ni2": -0.6}, "mean_basin_volumes_Å3": {"La": 20.4, "Ni": 14.3, "Ga": 16.3, "As": 19.6}}, "structure": {"origin_choice": 2, "cell": {"a": 4.167, "c": 9.786}, "sites": [["La", "2c", 0.25, 0.25, 0.2428], ["Ni", "2a", 0.75, 0.25, 0], ["Ni", "2c", 0.25, 0.25, 0.6307], ["Ga", "2b", 0.75, 0.25, 0.5], ["As", "2c", 0.25, 0.25, 0.8717]], "relaxed_in": "r²SCAN", "starting_structure": "a calculated one from the Open Quantum Materials Database"}, "ground_state": {"method": "r²SCAN", "program": "our DFT code", "energy_above_hull_meV_per_atom": 119, "magnetic_order": "none"}, "run_times": {"this_property": ["Our DFT code, r²SCAN single point with Bader charges (10 atoms, 576 k-points): 40 s on 4 vCPUs (AMD EPYC)."]}}